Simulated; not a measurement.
{"formula": "RbInW2O8", "space_group": "P-3m1", "property": "Seebeck coefficient against doping and temperature", "of": {"carriers": "electrons"}, "method": {"name": "Boltzmann equation at a constant relaxation time, on HSE06's bands with spin–orbit coupling, as our own script fitted them to its levels and r²SCAN's", "program": "The DFT code and BoltzTraP2 26.3.1", "known_error": "In our only tests with gaps over 1 eV in r²SCAN, on three oxides and TiCoSb, whose gaps reach 2.2 eV, it fell short of all 14 measured coefficients, typically by a third."}, "notes": ["BoltzTraP2 interpolated the bands from 51 k-points that symmetry leaves distinct, and misses further points near the edges by about 4 meV.", "Each mass is that of one parabolic band with as many electrons and the same conductivity or Seebeck coefficient.", "The values without an axis are for grains of all orientations side by side.", "While one sign of carrier conducts, the coefficient depends on how the relaxation time changes with energy, and not on its length. The second set of values has scattering in proportion to the density of states, which in doped crystals missed measurements by more, nearly always falling short, and sometimes had the wrong sign.", "The highest power factor is sought among the dopings of 10¹⁷ to 10²¹ per cm³ that give the coefficient the carriers' own sign, and leave the Fermi level within 0.5 eV of the gap.", "Doping only moves the Fermi level in the static crystal's bands, which is crude at 10²¹ per cm³. Phonon drag and polarons are left out, and whether the crystal can be so doped or so heated isn't calculated.", "The remaining notes are on the crystal's structure and ground state.", "A real form can lie above another if it is made at high pressure or temperature. DFT can also misrank two forms, as r²SCAN puts rutile above anatase, and hcp Co above bcc.", "In a wide-gap oxide of Ti, V, Nb, Ta, Mo or W, the gap in r²SCAN is typically 0 to 15% below the measured edge of absorption, by our tests."], "caution": "Some of these results are doubtful; see the notes after them.", "structure": {"cell": {"a": 5.875, "c": 7.584}, "sites": [["Rb", "1a", 0, 0, 0], ["In", "1b", 0, 0, 0.5], ["W", "2d", "1/3", "2/3", 0.2564], ["O", "2d", "1/3", "2/3", 0.0274], ["O", "6i", 0.1664, 0.8336, 0.3298]], "relaxed_in": "r²SCAN", "starting_structure": "a calculated one from the Materials Project"}, "values": {"net_doping_per_cm3": [1e+18, 1e+19, 1e+20, 1e+21], "seebeck_coefficient_microvolt_per_K": {"300 K": [-765, -567, -368, -166], "600 K": [-784, -586, -386, -181], "900 K": [-798, -600, -400, -197]}, "seebeck_coefficient_with_scattering_by_density_of_states_microvolt_per_K": {"300 K": [-742, -544, -346, -152], "600 K": [-788, -590, -391, -191], "900 K": [-821, -623, -425, -226]}, "seebeck_coefficient_by_axis_microvolt_per_K": {"a": {"300 K": [-767, -568, -369, -167], "600 K": [-784, -586, -387, -181], "900 K": [-797, -599, -400, -196]}, "c": {"300 K": [-762, -564, -365, -163], "600 K": [-783, -585, -386, -181], "900 K": [-799, -601, -402, -198]}}, "conductivity_over_relaxation_time_1e18_per_ohm_m_s": {"300 K": [0.0045, 0.045, 0.45, 4.0], "600 K": [0.0027, 0.027, 0.27, 2.4], "900 K": [0.0019, 0.019, 0.19, 1.8]}, "conductivity_over_relaxation_time_by_axis_1e18_per_ohm_m_s": {"a": {"300 K": [0.0047, 0.047, 0.47, 4.2], "600 K": [0.0029, 0.029, 0.29, 2.6], "900 K": [0.0021, 0.021, 0.2, 1.9]}, "c": {"300 K": [0.0041, 0.041, 0.4, 3.6], "600 K": [0.0024, 0.024, 0.24, 2.2], "900 K": [0.0017, 0.017, 0.17, 1.6]}}, "fermi_level_above_the_conduction_band_bottom_eV": {"300 K": [-0.18, -0.12, -0.06, 0.0], "600 K": [-0.41, -0.29, -0.17, -0.04], "900 K": [-0.64, -0.46, -0.29, -0.1]}, "conductivity_mass_in_electron_masses": {"300 K": [6.2, 6.3, 6.3, 7.0], "600 K": [10, 10, 10, 12], "900 K": [14, 14, 15, 16]}, "seebeck_mass_in_electron_masses": {"300 K": [8.2, 8.2, 8.1, 7.1], "600 K": [4.7, 4.7, 4.7, 4.1], "900 K": [3.5, 3.5, 3.5, 3.1]}, "highest_power_factor_over_relaxation_time_1e10_W_per_m_K2_s": {"300 K": 11, "600 K": 8.1, "900 K": 6.8}, "doping_at_that_power_factor_per_cm3": {"300 K": 7e+20, "600 K": 8e+20, "900 K": 9e+20}, "seebeck_coefficient_at_that_power_factor_microvolt_per_K": {"300 K": -197, "600 K": -206, "900 K": -204}, "gap_of_these_bands_eV": 6.29}, "ground_state": {"method": "r²SCAN", "program": "dft", "energy_above_hull_meV_per_atom": 18, "magnetic_order": "none"}, "notes_on_the_results": {"notes": ["The electrons are so heavy that they may hop rather than move in bands, which the calculation assumes.", "The bands are r²SCAN's, corrected by a fit to HSE06's own levels at 42 k-points. Near the edges the fit misses a point that is left out of it by about 3 meV, on average.", "The bands have a gap of 6.29 eV, against a gap of 5.21 eV in r²SCAN with spin–orbit coupling.", "Within 0.3 eV of their bottom, the conduction bands have minima at a point near k = (0.35, 0, 0.4) (6 valleys), at Γ (one valley, 0.05 eV higher) and at L (3 valleys, 0.25 eV higher). Here k is in the reciprocal axes of the conventional cell. Valleys with a barrier of under 15 meV between them count as one.", "The remaining notes are on the crystal's structure and ground state.", "Another structure of this formula, one built by analogy with a form of RbGdW₂O₈, in space group C2/c, lies 17 meV per atom below the crystal."]}, "run_times": {"this_property": ["r²SCAN+SOC single point with band energies, 3 runs (12 atoms, 48 k-points): from 7 s (bands at 6 k-points) to 22 s (bands at 52 k-points) on 16 vCPUs (AMD EPYC), summing to 39 s.", "r²SCAN+SOC single point with band energies (12 atoms, 48 k-points, bands at 4 k-points): 15 s on 4 vCPUs (AMD EPYC).", "Gaussian-process model of a hybrid's correction to the bands, 3 runs: 1 to 2 s each on 4 vCPUs (Intel Xeon), summing to 4 s.", "HSE06+SOC single point with band energies, 2 runs (12 atoms, 18 k-points, light settings): 2.0 min (bands at 16 k-points) and 2.5 min (bands at 20 k-points) on 16 vCPUs (AMD EPYC).", "BoltzTraP2, band interpolation and Boltzmann transport (12 atoms, 15 bands, 51 irreducible k-points): 5 s on 4 vCPUs (Intel Xeon).", "BoltzTraP2, band interpolation and search for valleys (12 atoms, 15 bands, 51 irreducible k-points): 2 s on 4 vCPUs (Intel Xeon).", "Together these used 83 vCPU-minutes."]}}